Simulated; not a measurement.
{"formula": "Ni3TiSb2(PO4)6", "space_group": "R3", "property": "orbital make-up of the electronic states", "method": {"name": "r²SCAN+U (U = 2.4 eV on Ni and 1.4 eV on Ti), with Löwdin's projections of the states", "program": "our DFT code", "known_error": "In our tests on eleven compounds of Cr to Ni, VASP's U, which acts on other orbitals than our DFT code's, gave the d states 1 to 9 points more of the valence edge, in one made the lowest empty state another band's, and moved the d states' centre up by up to 0.4 eV and the anion's p down by up to 0.6 in the five where those were compared, while another choice of orbitals often changes a share by 10 to 60% of itself."}, "notes": ["Our DFT code projects the states on free atoms' orbitals, made orthogonal by Löwdin's method, and our own script averages over energy, so counts and shares are approximate.", "A shell's centre is the mean energy of the middle 80% of its filled states, over all its element's atoms, and its marks are the means around their 10% and 90% points. Its count includes its share of the bonds, so a formally empty shell has one too.", "What a shell has below the lowest energy that is counted, as in the 2s bands of N, O and F, is left out, so its count can be short.", "Energies are from the valence-band top, and states are counted down to −12 eV, or −17 for Sb 5s. A shell may have gaps between its marks, so its centre is a mean and needn't be a level. Weight in a distant band can pull a mark far out, and the centre too.", "The U lowers the filled states of the shell that it acts on and raises the empty ones, so these figures depend on its size.", "The shares of the highest filled and the lowest empty state are means over any states that are degenerate with them. Those within 0.3 eV can differ, since a flatter band nearby can outweigh that state.", "The rest of the states lies in shells that aren't named, such as most elements' outer s, or in no orbital, as between the atoms. Most metals' empty p shells aren't projected on, so their neighbours' counts and shares take in part of that weight.", "These states are calculated without spin–orbit coupling, which would split Sb 5p.", "The remaining notes are on the crystal's structure and ground state.", "In our tests on oxides of divalent Mn or Ni, the gap in r²SCAN with a U was mostly too narrow, by up to 1.8 eV.", "r²SCAN+U can choose the wrong magnetic order, or give one to a crystal that really has none."], "structure": {"cell": {"a": 8.617, "c": 20.993}, "sites": [["Ni", "3a", 0, 0, 0], ["Ni", "3a", 0, 0, 0.1968], ["Ni", "3a", 0, 0, 0.4968], ["Ti", "3a", 0, 0, 0.7061], ["Sb", "3a", 0, 0, 0.3509], ["Sb", "3a", 0, 0, 0.8633], ["P", "9b", 0.0012, 0.7056, 0.0941], ["P", "9b", 0.044, 0.372, 0.2682], ["O", "9b", -0.0015, 0.7914, 0.1561], ["O", "9b", -0.0047, 0.7931, 0.0341], ["O", "9b", -0.0113, 0.8164, 0.7644], ["O", "9b", 0.0147, 0.1953, 0.6592], ["O", "9b", 0.0313, 0.1835, 0.2823], ["O", "9b", 0.1357, 0.4525, 0.2069], ["O", "9b", 0.1504, 0.4874, 0.597], ["O", "9b", 0.1808, 0.6919, 0.0864]], "relaxed_in": "r²SCAN+U (U = 2.4 eV on Ni and 1.4 eV on Ti)", "starting_structure": "a calculated one from the Materials Project"}, "values": {"filled_shells": {"Ni 3d": {"electrons_per_atom": 8.2, "centre_eV": -2.5, "lower_mark_eV": -5.3, "upper_mark_eV": -0.6}, "Ti 3d": {"electrons_per_atom": 1.9, "centre_eV": -4.56, "lower_mark_eV": -7.8, "upper_mark_eV": -1.4}, "Sb 5s": {"electrons_per_atom": 1.3, "centre_eV": -7.37, "lower_mark_eV": -11.6, "upper_mark_eV": -0.5}, "Sb 5p": {"electrons_per_atom": 1.2, "centre_eV": -6.1, "lower_mark_eV": -9.5, "upper_mark_eV": -2.4}, "P 3p": {"electrons_per_atom": 1.1, "centre_eV": -5.53, "lower_mark_eV": -7.9, "upper_mark_eV": -2.4}, "O 2p": {"electrons_per_atom": 5.0, "centre_eV": -3.48, "lower_mark_eV": -7.3, "upper_mark_eV": -0.8}}, "shares_within_0.3_eV_of_the_valence_band_top_percent": {"O 2p": 65, "Ni 3d": 26, "Sb 5s": 4, "Ti 3d": 1, "P 3p": 1, "the rest": 3}, "shares_within_0.3_eV_of_the_conduction_band_bottom_percent": {"O 2p": 42, "Sb 5s": 39, "P 3p": 3, "Ni 3d": 1, "the rest": 14}, "shares_of_the_highest_filled_state_percent": {"O 2p": 61, "Ni 3d": 30, "Sb 5s": 5, "Ti 3d": 1, "P 3p": 1, "the rest": 2}, "shares_of_the_lowest_empty_state_percent": {"Sb 5s": 39, "O 2p": 37, "P 3p": 3, "the rest": 19}, "other_spins_edge_below_the_valence_band_top_eV": 0.03, "other_spins_edge_above_the_conduction_band_bottom_eV": 0.04, "top_and_bottom_have_opposite_spins": false}, "ground_state": {"method": "r²SCAN+U", "program": "our DFT code", "energy_above_hull_meV_per_atom": 120, "magnetic_order": "ferrimagnetic"}, "run_times": {"this_property": ["Our DFT code, r²SCAN+U single point with density of states (36 atoms, 4×4×4 k-mesh, 8×8×8 k-mesh for the density of states, spin-polarised): 3.4 min on 16 vCPUs (AMD EPYC)."]}}